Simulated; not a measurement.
{"formula": "Sc2VTe4", "space_group": "Cm", "property": "phonon spectrum", "method": {"name": "harmonic phonons by finite displacements in r²SCAN+rVV10", "program": "The DFT code for the forces and phonopy 4.13 for the interpolation, with our own scripts for the force constants and sums", "known_error": "In our tests of r²SCAN on magnetic insulators, mostly with a U, the highest optical frequency at Γ, without any longitudinal shift, was typically 1% from the measured one and at worst 35% (17 crystals), and the entropy, which lacks the spins' part, up to 22% too low (4)."}, "notes": ["The force constants are from frozen waves at 8 distinct wavevectors, on a superlattice that is at least 8 Å across.", "Its magnetic state has less symmetry than its space group, as has any distortion that comes with it, which can split modes, and where it makes two kinds of one named point, the softer is listed.", "On a superlattice under 10 Å across the displacements may be off by 5% or more, since it has few of the long waves on which they rest.", "The sums over the modes are given whether or not the crystal survives to each temperature, and leave out anharmonicity, thermal expansion and the spins' part.", "An instability between the calculated wavevectors could be missed, as could a weak one to a uniform strain.", "The Debye temperature is that of a Debye spectrum with the same mean frequency, and can lie far from the usual one, which rests on the sound waves.", "The dispersion's lines are in the reciprocal axes of the conventional cell, and run from Γ up to the wave that doubles the primitive cell. A point with * is interpolated, which is least sure for the lowest branches, and can make a real mode imaginary. On a superlattice under 10 Å across, a low mode with * can be off by half or more, as one was in our test of HfVGe. The moments make some equivalent directions unlike. Each line is only one of those, and its indices don't say which. Without the LO–TO splitting, its longitudinal modes may be too low at ζ = 0, and any interpolated point is less sure.", "Wavevectors q are in the reciprocal axes of the conventional cell.", "The values leave out spin–orbit coupling.", "The remaining notes are on the crystal's structure and ground state.", "Without a U, the gap in r²SCAN+rVV10 of a compound with moments on an open d shell can be several times too narrow.", "With spin–orbit coupling a gap in r²SCAN+rVV10 is usually too narrow, so it needn't be nearer the real one than the gap without.", "r²SCAN+rVV10 can choose the wrong magnetic order, or give one to a crystal that really has none."], "caution": "Some of these results are doubtful; see the notes after them.", "values": {"has_imaginary_modes": false, "highest_frequency_cm-1": 276, "optical_frequencies_at_gamma_cm-1": [69, 77, 87, 94, 99, 108, 117, 121, 139, 167, 182, 186, 193, 201, 204, 212, 230, 274], "frequencies_at_zone_boundary_cm-1": {"q = (1, 0, 1/2)": [39, 40, 65, 65, 79, 86, 87, 96, 105, 111, 123, 136, 167, 181, 186, 195, 198, 205, 214, 247, 265], "q = (1, 0, 0)": [48, 58, 66, 66, 74, 81, 83, 100, 104, 109, 114, 138, 166, 178, 187, 195, 201, 205, 234, 248, 274], "q = (0, 0, 1/2)": [48, 52, 57, 58, 73, 83, 87, 101, 108, 115, 121, 136, 166, 179, 186, 195, 199, 210, 219, 248, 265], "q = (1/2, 1/2, 1/2)": [65, 74, 75, 78, 88, 95, 100, 103, 113, 115, 120, 138, 176, 182, 186, 193, 200, 207, 216, 238, 249], "q = (1/2, 1/2, 0)": [66, 72, 82, 83, 91, 92, 102, 106, 112, 119, 121, 133, 175, 181, 187, 192, 203, 208, 208, 240, 241]}, "dispersion_cm-1": {"(ζ, 0, 0)": {"ζ = 0": [0, 0, 0, 69, 77, 87, 94, 99, 108, 117, 121, 139, 167, 182, 186, 193, 201, 204, 212, 230, 274], "ζ = 1/4*": [16, 17, 26, 69, 78, 86, 93, 98, 107, 116, 121, 139, 167, 181, 186, 193, 201, 208, 214, 230, 275], "ζ = 1/2*": [30, 33, 50, 69, 77, 84, 89, 97, 106, 113, 120, 138, 166, 179, 186, 193, 201, 208, 226, 232, 276], "ζ = 3/4*": [42, 48, 66, 68, 74, 82, 84, 99, 105, 110, 117, 138, 166, 178, 186, 195, 201, 206, 233, 241, 275], "ζ = 1": [48, 58, 66, 66, 74, 81, 83, 100, 104, 109, 114, 138, 166, 178, 187, 195, 201, 205, 234, 248, 274]}, "(0, ζ, 0)": {"ζ = 0": [0, 0, 0, 69, 77, 87, 94, 99, 108, 117, 121, 139, 167, 182, 186, 193, 201, 204, 212, 230, 274], "ζ = 1/4*": [41, 50, 67, 79, 88, 97, 100, 101, 112, 113, 117, 122, 179, 185, 190, 195, 198, 205, 217, 222, 256], "ζ = 1/2*": [65, 75, 81, 83, 90, 92, 101, 108, 110, 119, 122, 132, 175, 182, 187, 192, 202, 208, 211, 235, 244], "ζ = 3/4*": [57, 62, 67, 78, 82, 93, 97, 103, 106, 111, 123, 136, 178, 182, 189, 196, 201, 215, 222, 231, 255], "ζ = 1": [48, 58, 66, 66, 74, 81, 83, 100, 104, 109, 114, 138, 166, 178, 187, 195, 201, 205, 234, 248, 274]}, "(0, 0, ζ)": {"ζ = 0": [0, 0, 0, 69, 77, 87, 94, 99, 108, 117, 121, 139, 167, 182, 186, 193, 201, 204, 212, 230, 274], "ζ = 1/8*": [15, 16, 28, 69, 77, 87, 87, 105, 108, 111, 125, 138, 167, 181, 186, 193, 201, 206, 213, 231, 273], "ζ = 1/4*": [29, 31, 52, 66, 73, 82, 85, 105, 108, 110, 128, 136, 167, 180, 186, 194, 200, 209, 216, 236, 271], "ζ = 3/8*": [42, 44, 62, 62, 71, 82, 84, 101, 108, 113, 125, 135, 166, 179, 186, 195, 200, 210, 219, 243, 267], "ζ = 1/2": [48, 52, 57, 58, 73, 83, 87, 101, 108, 115, 121, 136, 166, 179, 186, 195, 199, 210, 219, 248, 265]}}, "density_of_states": {"bin_width_cm-1": 20, "percent_of_modes": [0, 1, 5, 13, 14, 16, 8, 0, 6, 14, 12, 5, 4, 2]}, "mean_frequency_cm-1": 141, "mean_frequency_by_element_cm-1": {"Sc": 193, "V": 171, "Te": 107}, "debye_temperature_of_the_mean_frequency_K": 270, "widest_gap_cm-1": 26, "branch_groups": [{"branches": 12, "range_cm-1": [0, 139], "kinetic_energy_percent": {"Te": 87}}, {"branches": 9, "range_cm-1": [165, 276], "kinetic_energy_percent": {"Sc": 55, "V": 28, "Te": 17}}], "zero_point_energy_meV_per_atom": 26.2, "vibrational_free_energy_meV_per_atom": {"50 K": 25, "100 K": 20, "200 K": -3, "298 K": -37, "600 K": -185, "1000 K": -441}, "vibrational_entropy_J_per_K_mol_atoms": {"50 K": 5.0, "100 K": 14.4, "200 K": 28.6, "298 K": 37.9, "600 K": 54.9, "1000 K": 67.6}, "isochoric_heat_capacity_J_per_K_mol_atoms": {"50 K": 9.4, "100 K": 17.7, "200 K": 22.6, "298 K": 23.8, "600 K": 24.7, "1000 K": 24.8}, "isochoric_specific_heat_at_298_K_J_per_g_K": 0.256, "mean_on_site_force_constant_N_per_m": {"Sc": 107, "V": 94, "Te": 101}, "rms_displacement_along_one_axis_at_298_K_Å": {"Sc": 0.096, "V": 0.098, "Te": 0.093}, "rms_displacement_along_one_axis_at_0_K_Å": {"Sc": 0.048, "V": 0.048, "Te": 0.038}, "rms_displacement_by_axis_at_298_K_Å": {"Sc": {"a": 0.094, "b": 0.097, "c": 0.1}, "V": {"a": 0.097, "b": 0.101, "c": 0.097}, "Te": {"a": 0.094, "b": 0.092, "c": 0.091}}}, "structure": {"cell": {"a": 14.959, "b": 4.059, "c": 7.108, "beta": 117.18}, "sites": [["Sc", "2a", 0, 0, 0], ["Sc", "2a", 0.2602, 0, 0.2872], ["V", "2a", 0.5125, 0, 0.5727], ["Te", "2a", 0.139, 0, 0.8323], ["Te", "2a", 0.3717, 0, 0.7386], ["Te", "2a", 0.6246, 0, 0.3267], ["Te", "2a", 0.8949, 0, 0.2702]], "relaxed_in": "r²SCAN+rVV10", "starting_structure": "a calculated one, made by putting other elements into a structure from the Materials Project or the Crystallography Open Database and relaxing it with the learned potential PET-OMat"}, "ground_state": {"method": "r²SCAN+rVV10", "program": "dft", "energy_above_hull_meV_per_atom": 11, "magnetic_order": "antiferromagnetic"}, "notes_on_the_results": {"notes": ["No Born charges could be had, so the LO–TO splitting is left out near Γ, and the top of each band of modes may be too low. So may the highest frequency, and any gap between the bands may be too wide or not be real.", "The zone's boundary is listed only where a wave doubles the cell. The softest mode there has 78% of its kinetic energy on Te and 14% on Sc.", "The forces are those of its calculated antiferromagnetic order at 0 K."]}, "run_times": {"this_property": ["r²SCAN+rVV10 single point, 190 runs (spin-polarised): from 37 s (14 atoms, 180 k-points) to 3.5 min (28 atoms, 90 k-points) on 16 vCPUs (AMD EPYC), summing to 5.6 h.", "PBEsol+U single point, 4 runs (14 atoms, spin-polarised): from 14 s (18 k-points, light settings) to 39 s (36 k-points) on 4 vCPUs (AMD EPYC), summing to 98 s.", "PBEsol+U single point, 2 runs (14 atoms, spin-polarised): 26 s (120 k-points) and 34 s (144 k-points) on 16 vCPUs (AMD EPYC).", "PBEsol+U search for the lowest filling of the orbitals, 2 runs (14 atoms, 8 k-points, spin-polarised, light settings): 9 to 16 s each on 4 vCPUs (AMD EPYC).", "PBEsol+U relaxation (14 atoms, 48 k-points, spin-polarised, 5 steps): 33 s on 16 vCPUs (AMD EPYC).", "PBEsol+U single point with band energies, 2 runs (14 atoms, 120 k-points, spin-polarised): 48 s (bands at 59 k-points) and 70 s (bands at 203 k-points) on 16 vCPUs (AMD EPYC).", "phonopy, phonon spectrum and thermal properties from given force constants (7 atoms): 2 s on 4 vCPUs (Intel Xeon).", "phonopy, phonon density of states from given force constants (7 atoms): 1 s on 4 vCPUs (Intel Xeon).", "phonopy, phonon dispersion from given force constants (7 atoms): 1 s on 4 vCPUs (Intel Xeon).", "Together these used 90 vCPU-hours."]}}